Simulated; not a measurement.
{"material": "amorphous Hf₇₃Sr₂₂Al₅ oxide", "family": "amorphous high-κ oxides", "design": {"base": "Hf", "second": "Sr", "second_percent": 22, "third": "Al", "third_percent": 5, "fourth": null, "fourth_percent": 0, "nitrogen": 0}, "nominal_atomic_percent": {"Al": 1.81, "Hf": 26.5, "O": 63.7, "Sr": 7.99}, "method": "One cell of this glass, which learned potentials quenched from the melt and DFT then relaxed. One cell's values scatter about the glass's. Springs kept the hot anions from pairing. So fast a quench leaves more disorder than a real glass has, and the composition may really crystallise or unmix. VASP then calculated the cells in r²SCAN+rVV10 at one k-point, without spin. A cell counts as relaxed if no force is over 0.15 eV/Å. A learned potential proposes how the ions follow a strain or a field, and directions in which it slides are pinned. That can leave one cell's modulus a fifth too high. The moduli are Voigt's averages, an upper bound. Neighbours are counted within 1.32 times the cation's usual distance to its three nearest anions, and their means are over the cations. The mean bond length averages each kind of bond's median. The formation energy is from the elements' crystals and molecules, whose runs had their own cutoff and k-meshes, with no correction. The electrons' responses are plain r²SCAN's. The spectrum is of independent electrons on a finer mesh, with the empty bands raised by HSE06's shift. Tauc's line is fitted where α is 30,000 to 200,000 per cm, and no gap is given where it ends well below the cells' lowest transitions. The index is at 633 nm, from ε∞ in a finite field, with that spectrum's dispersion.", "check_against_measurements": {"summary": "Against measurements on dense films and bulk glasses of oxides and oxynitrides, this method's mean error, and its root-mean-square error in a change, were: density 1% low and 5% (45 cases); Young's modulus 18% low and 21% (29 cases); index 1% high and 3% (34 cases); dielectric constant κ 3% low and 37% (76 cases); Tauc gap 13% low and 23% (31 cases, and 1 with no value). Over amorphous materials of all sorts, they were 1% high and 2% for 50 bond lengths, and 1% high and 13% for 53 coordination numbers. No formation energy or thermal conductivity was compared.", "properties": {"density": {"bar": "met", "least_change_taken_as_resolved": "12%"}, "Young's modulus": {"bar": "missed, with an error in a change of 21% (23% among films), against a bar of 11% and 64% for predicting no change", "least_change_taken_as_resolved": "26%"}, "refractive index": {"bar": "missed, with an error in a change of 4.1% among films, against a bar of 3.5% and 19% for predicting no change", "least_change_taken_as_resolved": "7%"}, "dielectric constant κ": {"bar": "missed, with an error in a change of 37% (45% among films), against a bar of 15% and 90% for predicting no change", "least_change_taken_as_resolved": "57%"}, "Tauc gap": {"bar": "missed, with an error in a change of 23%, against a bar of 9% and 39% for predicting no change", "least_change_taken_as_resolved": "26%"}, "mean bond length": {"bar": "missed, with an error in a change of 2.7% among films, against a bar of 2% and 22% for predicting no change", "least_change_taken_as_resolved": "4%"}, "mean coordination number": {"bar": "missed, with an error in a change of 13% (15% among films), against a bar of 10% and 69% for predicting no change", "least_change_taken_as_resolved": "17%"}}}, "atoms_in_the_cell": {"Al": 2, "Hf": 26, "O": 63, "Sr": 8}, "density_g_per_cm3": 7.896, "youngs_modulus_gpa": 104.753, "mean_coordination": 6.417, "mean_bond_length_angstrom": 2.224, "formation_energy_ev_per_atom": -3.633, "static_dielectric_constant": 17.671, "refractive_index": 1.971, "tauc_gap_ev": 5.503, "bulk_modulus_gpa": 79.755, "shear_modulus_gpa": 40.884, "electronic_dielectric_constant": 3.779, "hse06_gap_between_levels_at_gamma_ev": 5.18, "failures": [], "structure_from_the_learned_potential": {"cubic_cell_side_angstrom": 11.086, "positions_angstrom": {"Al": [[3.963, 4.816, 5.663], [10.558, 10.741, 7.857]], "Hf": [[7.438, 0.998, 0.044], [10.722, 9.905, 10.95], [5.7, 6.974, 0.446], [2.39, 8.557, 1.373], [8.233, 1.616, 3.122], [7.055, 4.056, 9.772], [8.004, 9.501, 2.237], [1.136, 4.886, 1.003], [10.649, 8.113, 6.558], [4.509, 6.362, 8.456], [9.516, 2.429, 7.912], [8.862, 5.528, 7.394], [2.548, 8.081, 5.475], [6.058, 0.818, 7.934], [0.905, 7.467, 9.245], [3.256, 1.758, 7.055], [7.968, 10.769, 5.518], [2.272, 1.232, 1.343], [3.341, 5.877, 2.983], [4.137, 2.946, 10.327], [5.777, 4.058, 1.907], [5.566, 8.602, 5.853], [2.723, 2.718, 3.997], [10.54, 2.369, 0.039], [11.048, 7.788, 3.292], [8.057, 7.064, 4.761]], "O": [[8.865, 10.143, 0.582], [7.952, 1.157, 7.075], [2.741, 10.436, 1.933], [7.064, 9.214, 4.387], [8.443, 7.574, 6.687], [0.246, 9.026, 1.729], [0.531, 5.83, 10.434], [3.23, 6.265, 5.014], [1.195, 1.898, 3.005], [2.669, 3.651, 5.984], [10.221, 4.046, 6.898], [5.573, 7.694, 9.589], [6.239, 2.622, 0.447], [8.04, 5.831, 9.274], [5.181, 4.94, 9.806], [10.33, 6.824, 4.987], [1.712, 8.913, 10.56], [6.129, 6.892, 5.077], [3.842, 1.863, 2.653], [8.481, 2.428, 9.963], [10.179, 8.135, 10.203], [5.79, 2.447, 9.113], [8.948, 7.806, 3.007], [9.047, 10.696, 3.61], [0.723, 8.994, 4.996], [9.658, 9.995, 6.464], [1.915, 4.458, 3.073], [10.333, 4.028, 1.087], [9.795, 11.007, 9.394], [0.419, 9.299, 8.134], [2.967, 2.928, 8.706], [2.53, 1.126, 5.292], [8.299, 5.211, 5.349], [9.003, 1.605, 1.253], [10.865, 2.948, 9.275], [6.574, 10.901, 9.713], [2.684, 6.402, 9.065], [6.979, 5.144, 0.609], [4.46, 4.19, 4.034], [1.541, 3.0, 0.342], [9.491, 2.171, 4.466], [5.084, 1.999, 6.502], [2.178, 7.706, 3.335], [3.691, 1.125, 10.962], [4.058, 9.312, 4.854], [7.198, 3.341, 3.098], [5.226, 6.063, 2.265], [7.835, 3.79, 7.819], [4.099, 0.188, 8.017], [6.845, 0.964, 4.504], [11.068, 6.123, 2.319], [4.995, 5.091, 6.99], [2.537, 6.427, 1.198], [7.237, 8.055, 0.885], [1.459, 7.363, 6.963], [10.493, 6.584, 7.998], [4.153, 7.915, 7.078], [3.966, 4.013, 0.975], [6.823, 0.072, 1.842], [0.519, 0.604, 0.408], [4.36, 8.427, 0.933], [10.97, 1.173, 7.124], [6.579, 10.023, 6.908]], "Sr": [[4.124, 9.947, 9.997], [6.773, 3.345, 5.547], [7.887, 8.76, 9.275], [9.268, 6.25, 0.477], [4.839, 10.948, 3.277], [1.227, 4.495, 8.125], [10.487, 4.333, 4.216], [0.221, 0.412, 4.669]]}}, "structure_relaxed_by_dft": {"cubic_cell_side_angstrom": 11.043, "positions_angstrom": {"Al": [[3.861, 4.793, 5.672], [10.394, 10.881, 7.859]], "Hf": [[7.271, 1.072, 10.941], [10.711, 9.849, 10.716], [5.617, 6.99, 0.615], [2.35, 8.582, 1.388], [8.127, 1.649, 3.011], [7.015, 4.115, 9.718], [8.086, 9.508, 2.093], [1.261, 4.754, 1.005], [10.62, 8.223, 6.582], [4.473, 6.26, 8.404], [9.449, 2.469, 7.932], [8.901, 5.526, 7.323], [2.57, 8.17, 5.533], [6.085, 0.708, 7.858], [0.857, 7.349, 9.305], [3.28, 1.63, 6.975], [7.976, 10.784, 5.408], [2.255, 1.19, 1.298], [3.237, 5.964, 3.081], [4.136, 2.835, 10.269], [5.528, 3.964, 1.96], [5.615, 8.561, 5.814], [2.777, 2.683, 3.961], [10.473, 2.274, 0.003], [11.024, 7.789, 3.269], [8.077, 7.097, 4.726]], "O": [[8.85, 10.034, 0.366], [7.964, 1.164, 7.033], [2.657, 10.429, 2.07], [7.123, 9.16, 4.367], [8.438, 7.577, 6.703], [0.247, 9.005, 1.677], [0.612, 5.68, 10.417], [2.984, 6.234, 5.167], [1.241, 1.92, 2.963], [2.646, 3.543, 5.955], [10.203, 4.026, 6.826], [5.479, 7.501, 9.675], [6.05, 2.595, 0.526], [8.056, 5.851, 9.229], [5.085, 4.662, 9.554], [10.318, 6.91, 5.027], [1.757, 8.87, 10.477], [6.138, 6.849, 5.018], [3.971, 1.989, 2.561], [8.4, 2.593, 10.002], [10.18, 7.9, 10.402], [5.941, 2.188, 9.234], [8.956, 7.777, 2.955], [9.034, 10.685, 3.524], [0.723, 9.019, 4.988], [9.684, 10.081, 6.394], [1.943, 4.442, 3.082], [10.414, 3.888, 1.204], [9.811, 0.459, 9.4], [10.915, 9.345, 8.53], [2.974, 2.722, 8.643], [2.633, 1.028, 5.16], [8.328, 5.231, 5.303], [8.89, 1.552, 1.152], [10.73, 3.126, 9.288], [6.58, 10.704, 9.624], [2.617, 6.255, 8.871], [6.757, 5.134, 0.572], [4.399, 4.224, 4.051], [1.546, 2.873, 0.24], [9.399, 2.148, 4.387], [5.123, 2.006, 6.554], [2.194, 7.773, 3.376], [3.698, 0.98, 10.919], [4.092, 9.278, 4.829], [7.108, 3.381, 3.037], [5.109, 6.018, 2.342], [7.799, 3.826, 7.759], [4.123, 0.038, 7.867], [6.772, 0.97, 4.426], [0.064, 6.094, 2.343], [5.001, 5.063, 6.893], [2.543, 6.467, 1.244], [7.217, 8.0, 0.938], [1.508, 7.979, 7.212], [10.595, 6.545, 7.891], [4.231, 7.873, 7.08], [3.783, 4.069, 0.826], [6.835, 0.062, 1.748], [0.516, 0.514, 0.437], [4.359, 8.537, 1.047], [10.983, 1.273, 7.076], [6.644, 9.977, 6.829]], "Sr": [[4.138, 9.79, 9.865], [6.73, 3.412, 5.503], [7.86, 8.495, 9.366], [9.249, 6.059, 0.612], [4.837, 10.853, 3.142], [1.258, 4.33, 8.084], [10.481, 4.289, 4.174], [0.23, 0.436, 4.597]]}}, "run_times": ["melt and quench on the learned potential PET-MAD-S 1.6 (with VASP's single points, to correct its pressure), 6 runs (99 to 102 atoms): 6,106 to 14,459 s each on 4 vCPUs (AMD EPYC).", "r²SCAN+rVV10 relaxation in VASP, 6 runs (99 to 102 atoms): 452 to 4,365 s each on 16 vCPUs (AMD EPYC, Intel Xeon).", "r²SCAN response to a field in VASP, 4 runs (99 to 102 atoms): 1,692 to 2,091 s each on 16 vCPUs (AMD EPYC).", "r²SCAN+rVV10 force constants in VASP, 4 runs (99 to 102 atoms): 936 to 2,109 s each on 16 vCPUs (AMD EPYC, Intel Xeon).", "r²SCAN+rVV10 elastic constants in VASP, 5 runs (99 to 102 atoms): 1,447 to 2,730 s each on 16 vCPUs (AMD EPYC).", "HSE06 levels in VASP, 4 runs (99 to 102 atoms): 351 to 471 s each on 16 vCPUs (AMD EPYC).", "r²SCAN optical spectrum in VASP, 4 runs (99 to 102 atoms): 690 to 876 s each on 16 vCPUs (AMD EPYC).", "r²SCAN+rVV10 elastic constants in VASP, with no result: 2,221 s on 16 vCPUs (AMD EPYC)."]}